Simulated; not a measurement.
{"material": "amorphous Si₂N₂O", "defect": "Bi in place of Si", "method": "These results are calculated by density functional theory, in the hybrid HSE06 unless a key names another functional. The film is modelled by 6 periodic cells, with no surface, which were chosen from 32 for a low energy, a wide gap and few dangling bonds. First the learned potential PET-MAD-S 1.6 quenched 1 from the melt at about 60 K/ps, with springs to keep hot anions from pairing; learned NEP potentials quenched 5 from the melt at about 4 K/ps and a chosen density, with springs against gas molecules, and the learned PET-MAD-S 1.6 annealed those. r²SCAN then aged each by keeping whichever of over 100 local disturbances lowered it, and r²SCAN+rVV10 relaxed it to zero stress. Plain r²SCAN then relaxed its atoms once more. Each site is a random Si atom of a cell. The film only relaxes about the defect, and isn't melted or annealed with it, so an impurity that was there during growth may be bonded otherwise. Our plane-wave PAW DFT code relaxed each charge at fixed volume and spin, first in r²SCAN (500 eV) from distorted starts and from the neighbouring charges' structures, and then in HSE06 (450 eV) from the best of those, at the k-point (¼, ¼, ¼), with Γ too for the band edges. Spin–orbit coupling and zero-point motion are left out. Charged cells have Kumagai and Oba's correction, and vertical levels that of Gake et al., both in our own code, with the film's dielectric constants from perturbation theory in r²SCAN, at Γ in one to three of its cells.", "known_error": "In our tests, mostly on vacancies, H and main-group guests in oxides and nitrides, a site's thermodynamic level in HSE06 moved by 0.05 eV in VASP at the same structures (root mean square), by 0.2 in a cell four times as large, and by 0.2 with 60% more starts, which moved a mean of six sites by 0.1. Most hardly moved, and a few by 1 eV or more. Those starts moved HSE06's vertical levels by 0.4 eV, and formation energies in both HSE06 and r²SCAN by 0.2, apart from two sites in Si₃N₄. Where we compared them, HSE06's gaps of such cells lay from about 1.5 eV under measured ones (SiO₂ and AlN) to about 1 over (Nb₂O₅), so whether a level near an edge is in a real film's gap isn't settled.", "check_against_measurements": "We found no measured level of an identified defect in an amorphous nitride. In HSE06, eleven vertical levels in amorphous oxides were 0.9 eV from measured absorption, photoemission and detrapping energies (root mean square), which misses our bar of 0.6, though an absorption also has the attraction that these leave out. The error in a change was 1.2 eV, against 2.1 for predicting none. HSE06's thermodynamic levels in two silicate glasses failed against redox potentials in melts: under 80% of pairs were in order, and changes were worse than predicting none. A melt compensates each charge and these cells don't, and the errors follow the defect's charge, by about 1 eV for each unit.", "definitions": "A level is the Fermi level at which two relaxed charges are equal in energy, whatever barrier lies between them. A vertical level keeps the atoms of its first charge, and has no attraction between electron and hole. Each method's edges are its own highest filled and lowest empty levels of the same cell with nothing added. They can be tail states, and they and the film's own traps can lie on the miscoordinated atoms that a fast quench leaves. U is the level at which a charge gains an electron less that at which it loses one. It is given only at sites where every carrier is on or beside the defect, and the spin on the Bi changes in both steps with no bond between anions made or broken, so its mean needn't be the difference of the mean levels. A carrier counts as spread if under about half of it lies in a sphere of 15 atoms' volume. So small a cell can't hold a shallow, hydrogen-like state. A state with no unpaired electron is spin-restricted. Each method has its own state of each charge, which is the lowest that it found, except that one with a spread carrier has to be 0.7 eV lower to count, and one with a carrier trapped elsewhere 0.5 eV. Charges that weren't tried can be lower, as the film itself can trap further carriers. A bond is any contact within 0.45 Å of the covalent radii's sum that no third atom bridges at over 80°. Formation energies have the Fermi level at the method's own valence edge, and exchange atoms with rhombohedral Bi and Si. They leave out what the glass itself gained, where undoing the defect shows a gain. If the Bi held all the change, its formal valence would be the charge plus 4. An atom's spin or share is that in its Voronoi cell.", "charges_tried": ["+1", "0", "−1", "−2"], "site": "4 of 6", "place_angstrom": [0.96, 9.08, 2.88], "bonds_of_the_Si_that_was_there_in_r2scan": "N at 1.72, N at 1.75, N at 1.76, N at 1.79 Å", "the_host_cells_atoms_by_number_of_bonds_in_r2scan": {"N": {"2": 1, "3": 42, "4": 1}, "O": {"2": 21, "3": 1}, "Si": {"4": 43, "5": 1}}, "structure_before_relaxing_made_from_the_r2scan_host": {"lattice_angstrom": [[10.914, -0.054, 0.13], [-0.053, 10.966, 0.241], [0.13, 0.241, 10.804]], "positions_angstrom": {"N1": [7.07, 7.89, 7.65], "N2": [8.35, 8.56, 3.06], "N3": [9.15, 5.31, 3.82], "N4": [4.66, 2.95, 1.29], "N5": [0.16, 7.31, 9.92], "N6": [0.18, 7.77, 3.77], "N7": [9.4, 1.36, 2.13], "N8": [4.72, 7.59, 9.45], "N9": [7.15, 4.11, 5.3], "N10": [1.96, 6.48, 0.44], "N11": [10.13, 6.5, 1.86], "N12": [2.48, 6.41, 8.42], "N13": [0.32, 10.53, 9.38], "N14": [7.04, 9.57, 5.29], "N15": [10.69, 0.41, 7.08], "N16": [4.58, 2.88, 9.33], "N17": [0.65, 8.8, 1.21], "N18": [1.11, 5.06, 3.79], "N19": [4.57, 0.67, 7.57], "N20": [6.7, 1.43, 5.86], "N21": [6.26, 9.37, 9.93], "N22": [10.74, 10.15, 3.73], "N23": [9.74, 8.45, 8.15], "N24": [2.72, 9.41, 2.91], "N25": [6.81, 4.29, 10.28], "N26": [9.08, 0.67, 4.9], "N27": [0.22, 2.04, 4.36], "N28": [8.83, 8.58, 10.92], "N29": [4.14, 2.86, 6.56], "N30": [2.09, 1.67, 8.58], "N31": [4.63, 4.91, 4.65], "N32": [6.81, 4.12, 2.55], "N33": [9.22, 5.74, 6.67], "N34": [9.28, 2.9, 6.58], "N35": [4.42, 7.42, 1.33], "N36": [1.86, 0.17, 0.3], "N37": [9.03, 4.03, 0.93], "N38": [4.16, 11.0, 5.42], "N39": [3.83, 0.69, 2.48], "N40": [4.1, 5.25, 10.42], "N41": [7.07, 0.14, 3.15], "N42": [5.15, 9.08, 3.41], "N43": [2.75, 3.19, 3.56], "N44": [4.99, 5.14, 7.8], "O45": [4.12, 9.87, 0.55], "O46": [9.26, 8.27, 5.68], "O47": [2.71, 5.19, 6.16], "O48": [7.08, 1.91, 0.96], "O49": [8.5, 10.62, 9.13], "O50": [2.2, 10.32, 7.25], "O51": [0.53, 4.55, 7.42], "O52": [0.39, 3.21, 2.02], "O53": [0.66, 7.03, 6.59], "O54": [3.16, 6.91, 3.8], "O55": [2.4, 3.08, 10.89], "O56": [7.64, 10.5, 0.95], "O57": [7.62, 6.35, 1.67], "O58": [9.33, 3.99, 8.99], "O59": [6.92, 3.19, 7.84], "O60": [5.27, 2.46, 3.88], "O61": [7.24, 6.82, 5.12], "O62": [8.61, 6.26, 9.69], "O63": [4.64, 9.01, 7.33], "O64": [10.91, 2.27, 10.65], "O65": [2.31, 8.95, 9.78], "O66": [3.49, 5.1, 2.18], "Si67": [10.14, 1.57, 5.9], "Si68": [4.92, 8.69, 10.79], "Si69": [10.18, 0.81, 3.57], "Si70": [3.12, 10.66, 1.51], "Si71": [9.83, 4.28, 7.47], "Si72": [10.1, 2.67, 1.21], "Si73": [4.06, 10.4, 3.85], "Si74": [8.49, 4.71, 10.17], "Si75": [4.24, 4.56, 6.29], "Si76": [7.34, 8.14, 6.09], "Si77": [5.95, 3.99, 4.05], "Si78": [0.45, 7.12, 0.78], "Si79": [3.76, 2.05, 8.1], "Si80": [3.02, 5.13, 3.75], "Si81": [7.46, 0.29, 4.84], "Si82": [9.49, 7.61, 9.65], "Si83": [1.08, 3.31, 3.5], "Si84": [1.27, 9.93, 10.63], "Si85": [4.96, 1.43, 6.0], "Si86": [6.85, 9.4, 3.58], "Si87": [3.91, 3.59, 10.72], "Si88": [3.82, 10.33, 7.02], "Si89": [7.53, 2.85, 6.39], "Si90": [4.01, 2.37, 2.79], "Si91": [1.83, 7.37, 9.63], "Si92": [4.12, 6.09, 8.93], "Si93": [8.19, 5.49, 5.26], "Si94": [9.91, 10.19, 8.44], "Si95": [7.82, 0.76, 1.75], "Si96": [9.74, 8.76, 4.12], "Si97": [5.79, 8.5, 8.45], "Si98": [8.3, 4.97, 2.28], "Si99": [8.69, 7.56, 1.66], "Si100": [5.88, 3.93, 8.82], "Si101": [3.5, 6.02, 0.91], "Si102": [1.57, 5.78, 7.13], "Si103": [6.31, 3.32, 1.07], "Si104": [1.55, 1.88, 10.25], "Si105": [3.93, 7.98, 2.88], "Si106": [10.0, 7.32, 6.88], "Si107": [7.79, 9.88, 10.4], "Si108": [1.26, 0.34, 7.84], "Si109": [10.73, 6.05, 3.49], "Bi110": [0.96, 9.08, 2.88]}}, "gap_in_hse06_ev": 4.78, "gap_in_r2scan_ev": 3.81, "levels": [{"charges": "+1/0", "above_valence_edge_in_hse06_ev": 0.49, "below_conduction_edge_in_hse06_ev": 4.28, "above_valence_edge_in_r2scan_ev": -0.03, "notes_on_hse06": ["Here a carrier lies mainly on the film's atoms beyond the defect's first neighbours at charge +1 and 0, in a trap that the film has anyway or that the defect made."]}, {"charges": "0/−1", "above_valence_edge_in_hse06_ev": 0.99, "below_conduction_edge_in_hse06_ev": 3.79, "above_valence_edge_in_r2scan_ev": 0.44, "notes_on_hse06": ["Here a carrier lies mainly on the film's atoms beyond the defect's first neighbours at charge 0, in a trap that the film has anyway or that the defect made."]}, {"charges": "−1/−2", "above_valence_edge_in_hse06_ev": 4.01, "below_conduction_edge_in_hse06_ev": 0.77, "above_valence_edge_in_r2scan_ev": 3.32}], "vertical_levels": [{"from_charge": "−1", "to_charge": "−2", "above_valence_edge_in_hse06_ev": 5.28, "below_conduction_edge_in_hse06_ev": -0.5, "notes_on_hse06": ["Here it lies within the conduction band."]}, {"from_charge": "−2", "to_charge": "−1", "above_valence_edge_in_hse06_ev": 2.75, "below_conduction_edge_in_hse06_ev": 2.03}], "states_in_hse06": [{"charge": "+1", "unpaired_electrons": 2, "carriers": "some trapped elsewhere in the film", "lowest_of_the_charges_tried_at_fermi_levels": "below 0.49 eV", "formation_energy_in_r2scan_ev": 4.21, "correction_included_in_hse06_ev": 0.62, "bonds_of_the_added_Bi": "N at 2.12, N at 2.19, N at 2.31 Å", "atoms_with_most_spin": [{"atom": "N43", "spin": 0.81, "from_the_added_atom_angstrom": 5.0, "bonds": "Si at 1.70, Si at 1.71 Å"}, {"atom": "N1", "spin": 0.77, "from_the_added_atom_angstrom": 6.1, "bonds": "Si at 1.70, Si at 1.71 Å"}, {"atom": "N23", "spin": 0.12, "from_the_added_atom_angstrom": 4.4, "bonds": "Si at 1.72, Si at 1.75, Si at 1.80 Å"}], "unpaired_electrons_tried_in_either_method": [0, 2], "starts": {"HSE06": 1, "r²SCAN": 14}, "largest_force_ev_per_angstrom": 0.041, "relaxed_positions_of_atoms_that_moved_over_0.15_angstrom": {"N2": [8.55, 8.72, 2.78], "N5": [0.07, 7.16, 9.92], "N10": [1.86, 6.51, 0.55], "N11": [10.0, 6.42, 1.89], "N14": [7.19, 9.6, 5.22], "N17": [0.19, 8.8, 1.14], "N22": [10.95, 10.36, 3.58], "N24": [3.0, 9.44, 2.96], "N28": [8.7, 8.52, 10.83], "N39": [4.05, 0.66, 2.33], "N42": [5.43, 9.05, 3.29], "N43": [2.66, 2.93, 3.33], "O46": [9.28, 8.13, 5.73], "O52": [0.29, 3.42, 2.05], "O54": [3.3, 7.1, 3.93], "O55": [2.47, 2.97, 10.98], "O56": [7.72, 10.59, 0.84], "O65": [2.16, 8.9, 9.91], "O66": [3.36, 5.13, 2.35], "Si73": [4.38, 10.42, 3.72], "Si76": [7.64, 8.19, 5.97], "Si78": [0.3, 7.1, 0.8], "Si80": [3.03, 5.46, 3.92], "Si84": [1.1, 9.92, 10.71], "Si86": [7.11, 9.43, 3.5], "Si90": [4.11, 2.31, 2.68], "Si96": [10.33, 8.97, 2.84], "Si99": [8.57, 7.52, 1.56], "Si105": [4.1, 8.06, 2.85], "Bi110": [1.42, 9.2, 4.64]}}, {"charge": "0", "unpaired_electrons": 1, "carriers": "some trapped elsewhere in the film", "lowest_of_the_charges_tried_at_fermi_levels": "above 0.49 eV and below 0.99 eV", "formation_energy_in_r2scan_ev": 4.18, "bonds_of_the_added_Bi": "N at 2.10, N at 2.21, N at 2.30 Å", "atoms_with_most_spin": [{"atom": "N1", "spin": 0.76, "from_the_added_atom_angstrom": 6.1, "bonds": "Si at 1.70, Si at 1.71 Å"}, {"atom": "N23", "spin": 0.13, "from_the_added_atom_angstrom": 4.4, "bonds": "Si at 1.72, Si at 1.76, Si at 1.81 Å"}], "other_minima": [{"uncorrected_energy_over_this_in_hse06_ev": 0.23, "unpaired_electrons": 1}], "unpaired_electrons_tried_in_either_method": [1], "starts": {"HSE06": 2, "r²SCAN": 20}, "largest_force_ev_per_angstrom": 0.033, "relaxed_positions_of_atoms_that_moved_over_0.15_angstrom": {"N2": [8.51, 8.69, 2.76], "N11": [10.0, 6.42, 1.85], "N14": [7.18, 9.57, 5.21], "N17": [0.18, 8.81, 1.13], "N22": [10.94, 10.33, 3.58], "N24": [2.98, 9.42, 2.94], "N28": [8.68, 8.49, 10.81], "N42": [5.39, 9.05, 3.29], "O46": [9.28, 8.1, 5.72], "O56": [7.73, 10.58, 0.83], "O65": [2.18, 8.93, 9.91], "Si73": [4.33, 10.42, 3.72], "Si76": [7.64, 8.16, 5.96], "Si84": [1.1, 9.93, 10.7], "Si86": [7.07, 9.4, 3.49], "Si96": [10.3, 8.96, 2.82], "Si99": [8.56, 7.49, 1.54], "Bi110": [1.43, 9.13, 4.61]}}, {"charge": "−1", "unpaired_electrons": 0, "carriers": "on or beside the defect", "lowest_of_the_charges_tried_at_fermi_levels": "above 0.99 eV and below 4.01 eV", "formation_energy_in_r2scan_ev": 4.62, "correction_included_in_hse06_ev": 0.0, "bonds_of_the_added_Bi": "N at 2.10, N at 2.21, N at 2.30 Å", "unpaired_electrons_tried_in_either_method": [0, 2], "starts": {"HSE06": 1, "r²SCAN": 28}, "largest_force_ev_per_angstrom": 0.016, "relaxed_positions_of_atoms_that_moved_over_0.15_angstrom": {"N2": [8.51, 8.69, 2.74], "N5": [0.06, 7.11, 9.93], "N11": [9.99, 6.42, 1.86], "N17": [0.16, 8.8, 1.12], "N22": [10.93, 10.33, 3.58], "N24": [2.97, 9.41, 2.96], "N28": [8.69, 8.49, 10.78], "N42": [5.38, 9.05, 3.3], "O46": [9.23, 8.12, 5.74], "O56": [7.76, 10.58, 0.8], "O65": [2.11, 8.92, 9.87], "Si73": [4.32, 10.41, 3.73], "Si76": [7.56, 8.15, 6.05], "Si84": [1.07, 9.93, 10.7], "Si86": [7.07, 9.38, 3.51], "Si96": [10.29, 8.96, 2.82], "Si99": [8.56, 7.5, 1.52], "Bi110": [1.4, 9.14, 4.62]}}, {"charge": "−2", "unpaired_electrons": 1, "carriers": "on or beside the defect", "lowest_of_the_charges_tried_at_fermi_levels": "above 4.01 eV", "formation_energy_in_r2scan_ev": 7.94, "correction_included_in_hse06_ev": 0.53, "bonds_of_the_added_Bi": "N at 2.17, N at 2.27 Å", "atoms_with_most_spin": [{"atom": "Bi110", "spin": 0.59}], "unpaired_electrons_tried_in_either_method": [1], "starts": {"HSE06": 1, "r²SCAN": 26}, "largest_force_ev_per_angstrom": 0.028, "relaxed_positions_of_atoms_that_moved_over_0.15_angstrom": {"N2": [8.52, 8.7, 2.76], "N5": [0.06, 7.1, 9.95], "N11": [10.01, 6.42, 1.89], "N17": [0.18, 8.79, 1.14], "N22": [10.93, 10.36, 3.58], "N24": [2.99, 9.41, 2.87], "N28": [8.7, 8.49, 10.8], "N42": [5.38, 9.04, 3.32], "O45": [4.04, 9.9, 0.42], "O46": [9.18, 8.06, 5.75], "O56": [7.76, 10.59, 0.79], "O65": [2.1, 8.91, 9.87], "Si73": [4.24, 10.37, 3.73], "Si76": [7.52, 8.13, 6.05], "Si84": [1.08, 9.93, 10.72], "Si86": [7.06, 9.38, 3.52], "Si96": [10.35, 8.96, 2.86], "Si99": [8.58, 7.51, 1.55], "Bi110": [1.11, 9.2, 5.02]}}]}